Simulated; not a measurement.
{"formula": "CaLuIO6", "space_group": "P-31c", "property": "refractive index and optical absorption", "method": {"name": "r²SCAN by independent particles, moved to HSE06's gap, without excitons, local fields, phonons or spin–orbit coupling", "program": "dft", "known_error": "In our tests on 54 crystals with direct gaps over 1.2 eV, it missed the refractive index measured below the gap by 3% on average, while Abbe numbers were about a quarter too high, and absorption near the edge was often only half the measured."}, "notes": ["If p, d or f levels of I form a band edge, spin–orbit coupling mixes them, which can brighten a weak or forbidden transition, though not one that parity forbids, and can shrink the spread between polarisations.", "r²SCAN puts lutetium's filled 4f level too high, so it may form the valence top here or mix into it, where a real crystal's doesn't.", "The remaining notes are on the crystal's structure and ground state.", "The gap in r²SCAN is typically 20 to 30% too narrow, by our tests."], "values": {"refractive_index_at_long_wavelengths": 1.82, "electronic_permittivity": 3.32, "refractive_index_at_589_nm": 1.85, "refractive_index_at_589_nm_by_polarisation": {"across c": 1.87, "along c": 1.79}, "birefringence_at_long_wavelengths": 0.077, "birefringence_at_589_nm": 0.082, "abbe_number": 45, "onset_of_direct_absorption_at_1_per_μm_eV": 4.97, "onset_above_band_gap_eV": 0.39, "onset_of_direct_absorption_at_10_per_μm_eV": 5.46, "direct_absorption_at_589_nm_per_μm": 0, "efficiency_of_an_ideal_solar_cell_0.5_μm_thick_by_direct_absorption_percent": 0.0}, "structure": {"cell": {"a": 5.482, "c": 9.56}, "sites": [["Ca", "2b", 0, 0, 0], ["Lu", "2c", "1/3", "2/3", 0.25], ["I", "2d", "2/3", "1/3", 0.25], ["O", "12i", 0.045, 0.3872, 0.639]], "relaxed_in": "r²SCAN", "starting_structure": "a guess, made by putting other elements into another crystal's structure, and relaxing or resizing it with learned potentials"}, "ground_state": {"method": "r²SCAN", "program": "dft", "energy_above_hull_meV_per_atom": 10, "magnetic_order": "none"}, "notes_on_the_results": {"notes": ["Every transition is moved up by 1.25 eV, which makes the least direct gap 4.66 eV, as in HSE06. The band gap in HSE06 is 4.58 eV, and without phonons nothing is absorbed between the two.", "The transition across r²SCAN's least direct gap, at Γ, is forbidden or nearly so: its Kane energy 2|p|²/m is under 0.01 eV. The first transition at that point whose mean Kane energy is 1 eV or more lies 0.70 eV higher.", "Direct absorption that is under 1 per μm, but can still matter in a thick piece, begins at the least direct gap of 4.66 eV.", "Some polarisation reaches 1 per μm at 4.89 eV, and at 5.08 eV all of them do, a spread of 0.19 eV. By axis, it is first reached at 5.08 eV across c and 4.89 eV along c.", "Up to 12 eV, the mean ε₂, smoothed by 0.1 eV, has peaks of 1.7 at 5.7 eV, 1.3 at 7.0 eV and 10 at 11.0 eV.", "The onsets share the error of HSE06's gap. In our tests on crystals other than halides to which it gave 4 to 6 eV, HSE06 missed 14 measured band gaps by 0.4 eV on average, nearly always too narrow, and 28 edges of absorption by as much, either way."]}, "run_times": {"this_property": ["HSE06 single point (18 atoms, 32 k-points): 19 s on 16 vCPUs (Intel Xeon).", "r²SCAN single point with independent-particle optics (18 atoms, 75 k-points, 162 bands, k·p interpolation between the k-points): 97 s on 4 vCPUs (Intel Xeon).", "r²SCAN single point with independent-particle optics (18 atoms, 75 k-points, 1 k-point for the optics, 49 empty bands): 24 s on 4 vCPUs (Intel Xeon).", "Together these used 13 vCPU-minutes."]}}